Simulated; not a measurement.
{"formula": "Mn5Si3", "space_group": "P6_3/mcm", "property": "lattice thermal conductivity", "of": {"temperature_K": 600}, "method": {"name": "the phonons' Boltzmann equation with three-phonon, four-phonon and isotope scattering but none by electrons or spins, and wave-like tunnelling between branches, on forces from r²SCAN", "program": "The DFT code, phono3py 4.13 and FourPhonon 1.3, with our own scripts for the force constants", "known_error": "In our test on six metals, against the lattice's part in published calculations that have the electrons' scattering, three came within 15% and three were about 2 to 4 times too high, and four carbides and nitrides that we checked for their high values were 4 to 9 times too high."}, "notes": ["The conductivity is a mean over directions, for the perfect lattice as it is at 0 K, whether or not that survives to this temperature.", "The force constants were fitted to the forces in 54 randomly displaced supercells, without the long-range forces of Born charges, which need a gap.", "The forces are those of the ferromagnetic state that was calculated, at 0 K. Heat that the spins carry is left out, and so is their scattering of phonons. That scattering would lower the lattice's part, above all where the spins are disordered.", "In r²SCAN the crystal has no gap, or one of under 0.1 eV. Heat that electrons carry, which is most of a good metal's, is left out, and so is their scattering of phonons. In our test, InAs, InSb and black phosphorus, whose calculated gaps are under 0.1 eV, came within 13% of their measured conductivities. Cu, TiC and θ-TaN came within 15% of the lattice's part in published calculations that have that scattering, but W was 4 times as high. Al was about 2 to 3.5 times as high as published even without it. TiN, HfN, TaC and NbC, which were checked for their high values, were 4 to 9 times as high as published lattice parts.", "The strongest bonds set the cubic forces' share, which says little of a loosely held atom.", "The carriers' medians are weighted by the heat that each mode carries, and that of the free path needn't be the product of the other two. These medians follow whichever modes still carry the heat, so more scattering can raise them.", "Branches are counted from the lowest at each wavevector.", "The phonons' mesh has 441 wavevectors, and a listed mode's share of the heat is that of all its equivalent wavevectors together. The modes nearest Γ also stand for the longer waves that the mesh misses, so their shares, and those of the lowest frequencies, depend on the mesh.", "Tunnelling between branches is in the conductivity, and is left out of the shares of the heat and of the medians. Tunnelling isn't calculated again for any figure in grains, with one isotope or without four-phonon scattering.", "The grains' walls are taken to scatter every phonon.", "The heat capacity and the diffusivity too are the vibrations' alone.", "The supercells' electrons are smeared by 0.2 eV, which weakens any anomaly that comes from the Fermi surface.", "Wavevectors q are in the reciprocal axes of the conventional cell.", "The remaining notes are on the crystal's structure and ground state.", "r²SCAN can give a metal moments that are too large, or that the real one lacks, and can choose the wrong order.", "r²SCAN's large moments on Mn made several metals' volumes over 5% too large in our tests."], "values": {"conductivity_W_per_m_K": 4.1, "conductivity_by_axis_W_per_m_K": {"a": 3.5, "b": 3.5, "c": 5.4}, "isotopically_pure_conductivity_W_per_m_K": 4.1, "conductivity_in_100_nm_grains_W_per_m_K": 3.4, "lattice_thermal_diffusivity_mm2_per_s": 1.3, "isochoric_heat_capacity_MJ_per_m3_K": 3.16, "heat_carriers": {"median_free_path_nm": 11, "median_speed_km_per_s": 3.4, "median_lifetime_ps": 3.3, "percent_of_heat_capacity_that_carries_half_the_heat": 1.2}, "frequency_below_which_heat_is_carried_cm-1": {"50%": 90, "90%": 224}, "percent_of_heat_by_frequency_cm-1": {"0 to 50": 13, "50 to 100": 43, "100 to 150": 22, "150 to 200": 9, "200 to 250": 6, "250 to 300": 3, "over 300": 4}, "percent_of_heat_by_branch": {"1": 21, "2": 22, "3": 22, "4": 2, "5": 6, "6": 1, "7 to 48": 26}, "modes_that_carry_the_most_heat": [{"branch": 3, "at": "q = (1/7, 0, 0)", "equivalent_wavevectors": 6, "frequency_cm-1": 54, "speed_km_per_s": 6.6, "lifetime_ps": 12, "percent_of_heat": 7.4}, {"branch": 3, "at": "q = (1/7, 0, 1/9)", "equivalent_wavevectors": 12, "frequency_cm-1": 69, "speed_km_per_s": 5.8, "lifetime_ps": 6.7, "percent_of_heat": 5.3}, {"branch": 2, "at": "q = (1/7, 0, 1/9)", "equivalent_wavevectors": 12, "frequency_cm-1": 52, "speed_km_per_s": 4.5, "lifetime_ps": 7.8, "percent_of_heat": 3.7}, {"branch": 1, "at": "q = (1/7, 0, 0)", "equivalent_wavevectors": 6, "frequency_cm-1": 28, "speed_km_per_s": 3.5, "lifetime_ps": 21, "percent_of_heat": 3.4}, {"branch": 2, "at": "q = (1/7, 0, 0)", "equivalent_wavevectors": 6, "frequency_cm-1": 29, "speed_km_per_s": 3.6, "lifetime_ps": 16, "percent_of_heat": 2.9}, {"branch": 1, "at": "q = (1/7, 0, 1/9)", "equivalent_wavevectors": 12, "frequency_cm-1": 40, "speed_km_per_s": 3.6, "lifetime_ps": 9.0, "percent_of_heat": 2.7}, {"branch": 3, "at": "q = (0, 0, 1/9)", "equivalent_wavevectors": 2, "frequency_cm-1": 56, "speed_km_per_s": 6.9, "lifetime_ps": 10, "percent_of_heat": 2.3}, {"branch": 5, "at": "q = (2/7, 0, 0)", "equivalent_wavevectors": 6, "frequency_cm-1": 103, "speed_km_per_s": 5.7, "lifetime_ps": 6.0, "percent_of_heat": 1.8}], "heat_capacity_weighted_anharmonic_linewidth_percent_of_frequency": 2.4, "cubic_forces_at_classical_thermal_displacements_percent_of_harmonic": 20, "four_phonon_percent_of_heat_carrying_phonons_scattering": 13, "tunnelling_percent_of_conductivity": 10}, "structure": {"cell": {"a": 6.961, "c": 4.822}, "sites": [["Mn", "4d", "1/3", "2/3", 0], ["Mn", "6g", 0.2429, 0, 0.25], ["Si", "6g", 0.5999, 0, 0.25]], "relaxed_in": "r²SCAN", "starting_structure": "a measured one from the Crystallography Open Database"}, "ground_state": {"method": "r²SCAN", "program": "dft", "energy_above_hull_meV_per_atom": 0, "magnetic_order": "ferromagnetic"}, "notes_on_the_results": {"notes": ["The conductivity would be 18% higher without four-phonon scattering, and 1% higher in the relaxation-time approximation.", "Our own correction for the longest sound waves, which phono3py's mesh samples poorly, gives 12% of the conductivity.", "A separate calculation of its harmonic spectrum, by frozen waves, found no imaginary mode at its own wavevectors."]}, "run_times": {"this_property": ["Drawing of randomly displaced supercells: 1 s on 4 vCPUs (AMD EPYC).", "r²SCAN single point, 58 runs (spin-polarised): from 49 s (48 atoms, 3×3×3 k-mesh) to 3.6 min (80 atoms, 50 k-points) on 16 vCPUs (AMD EPYC), summing to 85 min.", "phono3py and FourPhonon, phonon Boltzmann transport with three-phonon scattering and randomly sampled four-phonon processes, after a fit of force constants to given forces (16 atoms, 441 three-phonon q-points): 1.9 min on 16 vCPUs (AMD EPYC).", "Together these used 23 vCPU-hours."]}}